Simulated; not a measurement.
{"subject": "Segregation of Ni to the coincidence interface of Ru(0001) with N-terminated TiN(111)", "series": ["Guests at the coincidence interface of Ru(0001) with N-terminated TiN(111), in which the guest changes", "Ni at the interfaces of Ru (hcp), in which the other material or the faces that meet changes"], "method": "Plane-wave PAW r²SCAN, at a cutoff of 510 eV, with no spin–orbit coupling, zero-point energy or entropy. The periodic cell has 187 sites and one guest for every 1.01 nm² of the interface, 10.8 Å from its images. Its size is fixed, and its second interface, whose atoms are held, is 12.3 Å away across the Ru. The learned potential PET-MAD proposed forms at the interface from 27 starts. r²SCAN relaxed 8 of those forms, mostly the likeliest to be lowest. The perfect crystal, in a cell of 96 sites, was searched likewise. The starts had the guest both on sites and in holes, and an atom that it replaces goes to the perfect crystal. A guest beside a vacancy wasn't tried, and a large one may lie lower there. Nor was it tried on the sites of the TiN or inside that, where it may lie lower. Relaxations ran to 0.015 eV/Å, looser than the program's default, on 4 k-points with a Gaussian smearing of 0.25 eV. Each energy is a single point on 27 k-points, at a smearing of 0.15 eV, with a search for lower electronic states, extrapolated to no smearing. In those the program solves a few k-points and interpolates to the rest, which isn't its default, and the search's trials take a coarser mesh. The other cells' meshes are about as dense. The other methods are such single points on r²SCAN's lowest structures, scaled to their own volume of Ru: PBEsol (480 eV, lengths × 0.9954) and RPBE (480 eV, lengths × 1.0116). Neighbours are an element's atoms up to 1.25 times as far as its nearest. A segregation energy is a form's energy less that of the guest's lowest form in the perfect crystal, so a negative one means that the interface binds it. Whether the guest would dissolve or precipitate isn't tested.", "known_errors": "In our tests on 6 cases at interfaces, twice the area moved the lowest segregation energy by 0.04 eV on average (8% of the mean size, and at most 0.11 eV), and the change in the work of separation by 0.07 eV on average (8% of the mean size, and at most 0.18 eV). Harder searches on other potentials found a form over 0.05 eV lower, in the bulk or at the interface, in none of 20 random cases, and on the faces in 4 of 20. None of those tests had a compound wire or SiO2. ", "lab_check": "Too few measurements could be compared to pass or fail our segregation energies at interfaces. Against the only one, a loosely measured enthalpy at Al's interface with Al₂O₃, r²SCAN bound the guest too weakly, by 57% of the measured size.", "clean_interface": {"method": "r²SCAN", "surface_cells_of_wire_and_partner": [16, 13], "angle_between_their_shortest_lattice_vectors_deg": 13.9, "wire_strain_percent": 0, "partner_principal_strains_percent": [0.3, 0.3], "wire_thickness_A": 12.3, "partner_thickness_A": 8.9, "wire_atoms_in_a_full_layer": 16, "wire_atoms_added_at_the_interface": 0, "wires_outer_layers": [{"atoms": 16, "spacing_from_the_partners_first_layer_A": 1.81}], "pairs_across_the_interface": {"Ru-N": {"shortest_A": 2.0, "within_2.6_A": {"pairs_per_nm2": 23.7, "mean_A": 2.21}}, "Ru-Ti": {"shortest_A": 2.84, "within_3.67_A": {"pairs_per_nm2": 36.5, "mean_A": 3.27}}}, "work_of_separation_J_m2": 2.63, "work_of_parting_one_layer_within_the_wire_J_m2": 5.77, "found_by": "learned potentials' searches over translations and the number of the wire's atoms, with the lowest forms relaxed in r²SCAN. The orientation and termination were chosen, and the interface was kept sharp."}, "in_the_perfect_crystal": [{"form": "in place of Ru", "r²SCAN": {"site_without_the_guest": {"neighbours": "12 Ru at a mean 2.67 Å", "Voronoi_volume_A3": 13.5}, "guest_to_neighbours_A": {"Ru": [2.63, 2.63, 2.63, 2.63, 2.63, 2.63, 2.69, 2.69, 2.69, 2.69, 2.69, 2.7]}, "guest_Voronoi_volume_A3": 13.3, "largest_move_of_the_host_A": 0.02, "guest_Bader_charge_e": 0.02, "guest_Hirshfeld_moment_muB": 0.0}, "PBEsol": {"guest_Hirshfeld_moment_muB": 0.0}, "RPBE": {"guest_Hirshfeld_moment_muB": 0.0}}], "at_the_interface": [{"form": "in place of Ru, 0.9 Å from the plane", "such_places_per_nm2": 2.96, "r²SCAN": {"site_without_the_guest": {"neighbours": "1 N at a mean 2.10 Å and 9 Ru at a mean 2.66 Å", "Voronoi_volume_A3": 12.7}, "guest_to_neighbours_A": {"N": [1.98], "Ru": [2.58, 2.6, 2.62, 2.63, 2.66, 2.66, 2.71, 2.76, 2.79]}, "guest_Voronoi_volume_A3": 12.5, "largest_move_of_the_host_A": 0.07, "guest_Bader_charge_e": 0.24, "guest_Hirshfeld_moment_muB": 0.0, "segregation_energy_eV": -0.52}, "PBEsol": {"guest_Hirshfeld_moment_muB": 0.0}, "RPBE": {"guest_Hirshfeld_moment_muB": 0.0}}, {"form": "in place of Ru, 0.9 Å from the plane", "such_places_per_nm2": 2.96, "r²SCAN": {"site_without_the_guest": {"neighbours": "1 N at a mean 2.03 Å and 9 Ru at a mean 2.67 Å", "Voronoi_volume_A3": 12.9}, "guest_to_neighbours_A": {"N": [1.91], "Ru": [2.56, 2.61, 2.62, 2.66, 2.68, 2.7, 2.73, 2.73, 2.85]}, "guest_Voronoi_volume_A3": 12.6, "largest_move_of_the_host_A": 0.08, "guest_Bader_charge_e": 0.25, "guest_Hirshfeld_moment_muB": 0.0, "segregation_energy_eV": -0.51}}, {"form": "in place of Ru, 0.8 Å from the plane", "such_places_per_nm2": 2.96, "r²SCAN": {"site_without_the_guest": {"neighbours": "2 N at a mean 2.23 Å, 9 Ru at a mean 2.70 Å and 3 Ti at a mean 3.26 Å", "Voronoi_volume_A3": 12.6}, "guest_to_neighbours_A": {"N": [2.2, 2.33], "Ru": [2.57, 2.57, 2.64, 2.66, 2.68, 2.7, 2.74, 2.76, 2.85], "Ti": [2.93, 3.41, 3.48]}, "guest_Voronoi_volume_A3": 12.6, "largest_move_of_the_host_A": 0.06, "guest_Bader_charge_e": 0.28, "guest_Hirshfeld_moment_muB": 0.0, "segregation_energy_eV": -0.46}}, {"form": "in place of Ru, 0.9 Å from the plane", "such_places_per_nm2": 2.96, "r²SCAN": {"site_without_the_guest": {"neighbours": "2 N at a mean 2.34 Å and 9 Ru at a mean 2.66 Å", "Voronoi_volume_A3": 12.6}, "guest_to_neighbours_A": {"N": [1.98], "Ru": [2.56, 2.56, 2.62, 2.63, 2.65, 2.69, 2.71, 2.76, 2.8]}, "guest_Voronoi_volume_A3": 12.4, "largest_move_of_the_host_A": 0.06, "guest_Bader_charge_e": 0.25, "guest_Hirshfeld_moment_muB": 0.0, "segregation_energy_eV": -0.45}}, {"form": "in place of Ru, 0.9 Å from the plane", "such_places_per_nm2": 2.96, "r²SCAN": {"site_without_the_guest": {"neighbours": "1 N at a mean 2.00 Å and 9 Ru at a mean 2.66 Å", "Voronoi_volume_A3": 12.8}, "guest_to_neighbours_A": {"N": [1.87]}, "guest_Voronoi_volume_A3": 12.6, "largest_move_of_the_host_A": 0.07, "guest_Bader_charge_e": 0.25, "guest_Hirshfeld_moment_muB": 0.0, "segregation_energy_eV": -0.39}}, {"form": "in place of Ru, 0.9 Å from the plane (the tightest site)", "such_places_per_nm2": 0.99, "r²SCAN": {"site_without_the_guest": {"neighbours": "3 N at a mean 2.43 Å, 9 Ru at a mean 2.67 Å and 1 Ti at a mean 2.84 Å", "Voronoi_volume_A3": 12.4}, "guest_to_neighbours_A": {"N": [2.43, 2.44, 2.44], "Ru": [2.58, 2.59, 2.59, 2.64, 2.64, 2.64, 2.75, 2.75, 2.75], "Ti": [2.8]}, "guest_Voronoi_volume_A3": 12.4, "largest_move_of_the_host_A": 0.05, "guest_Bader_charge_e": 0.27, "guest_Hirshfeld_moment_muB": 0.0, "segregation_energy_eV": -0.31}}, {"form": "in place of Ru, 2.9 Å from the plane (the roomiest site)", "such_places_per_nm2": 0.99, "r²SCAN": {"site_without_the_guest": {"neighbours": "12 Ru at a mean 2.68 Å and 1 N at a mean 3.62 Å", "Voronoi_volume_A3": 13.6}, "guest_to_neighbours_A": {"Ru": [2.66, 2.66, 2.66, 2.67, 2.67, 2.67, 2.68, 2.68, 2.68, 2.71, 2.71, 2.71], "N": [3.56]}, "guest_Voronoi_volume_A3": 13.6, "largest_move_of_the_host_A": 0.08, "guest_Bader_charge_e": 0.01, "guest_Hirshfeld_moment_muB": 0.0, "segregation_energy_eV": -0.1}}], "lowest_form": {"segregation_energy_eV": {"r²SCAN": -0.52, "PBEsol": -0.51, "RPBE": -0.47}, "agreement": "The methods agree on the sign. In r²SCAN, PBEsol and RPBE the interface binds the guest. They span 0.05 eV, or 10% of the largest."}, "cohesion": {"method": "The cell is parted between its two materials by 13 Å of vacuum, with a dipole correction, and relaxed. The change in the work of separation is the guest's energy on the faces less that in its lowest form at the interface (Rice and Wang's measure), so a positive one strengthens it and a negative one embrittles it. This is ideal brittle parting, with no plasticity, and it matters only as far as the guest gathers there. r²SCAN relaxed 3 of the potential's forms on the faces. The two materials stay joined at the cell's second interface.", "lab_check": "This sort missed its lab check, of the sign of a guest's effect on adhesion. With the guest in the lowest form that counted on either face, r²SCAN (in some cases r²SCAN+rVV10) had the right sign in 12 of 13 cases where it lowers a measured adhesion, and in 6 of 11 where it raises one (3 of 11 before we found values on oxides' faces unsound, and stopped counting them). With the guest kept on the wire's face those were 9 of 13 and 9 of 11. Most of the measurements are loose, and a bare face can be far more reactive than a real one.", "with_the_guest_on_the_face_of_the_wire": {"form": "in place of Ru, in the outermost plane of the face of Ru", "r²SCAN": {"site_without_the_guest": {"neighbours": "9 Ru at a mean 2.66 Å"}, "guest_to_neighbours_A": {"Ru": [2.56, 2.56, 2.56, 2.68, 2.68, 2.68, 2.68, 2.68, 2.68]}, "largest_move_of_the_host_A": 0.04, "guest_Bader_charge_e": -0.03, "guest_Hirshfeld_moment_muB": 0.0, "change_in_work_function_eV": -0.03, "segregation_energy_eV": -0.41}, "PBEsol": {"guest_Hirshfeld_moment_muB": 0.0}, "RPBE": {"guest_Hirshfeld_moment_muB": 0.0}, "change_in_work_of_separation_eV_per_guest": {"r²SCAN": 0.11, "PBEsol": 0.09, "RPBE": 0.05}, "at_this_coverage": {"r²SCAN": {"J_m2": 0.02, "percent_of_the_clean_work": 0.7}}, "agreement": "In r²SCAN and PBEsol it raises the work of this parting, which isn't the easiest. In RPBE the value is within 0.05 eV of zero. They span 0.06 eV, or 55% of the largest."}, "with_the_guest_on_the_face_of_the_other_material": {"form": "added, 1.0 Å beyond the outermost plane of the face of TiN", "r²SCAN": {"guest_to_neighbours_A": {"N": [1.9, 1.93, 1.93], "Ti": [2.56, 2.58, 2.58]}, "largest_move_of_the_host_A": 0.14, "guest_Bader_charge_e": 0.91, "guest_Hirshfeld_moment_muB": 1.14, "change_in_work_function_eV": -0.96, "segregation_energy_eV": -0.52}, "PBEsol": {"guest_Hirshfeld_moment_muB": 0.79}, "RPBE": {"guest_Hirshfeld_moment_muB": 0.9}, "change_in_work_of_separation_eV_per_guest": {"r²SCAN": 0.0, "PBEsol": -0.07, "RPBE": 0.26}, "at_this_coverage": {"r²SCAN": {"J_m2": 0.0, "percent_of_the_clean_work": 0.0}}, "agreement": "The methods disagree on the sign. In PBEsol it lowers the work of separation of the interface. In RPBE it raises the work of separation of the interface. In r²SCAN the value is within 0.05 eV of zero. They span 0.33 eV, or 127% of the largest."}}, "structure": {"about": "The lowest form at the interface, relaxed in r²SCAN, in Å, from the guest outwards. The interface is normal to z.", "cell": [[10.817, 0.0, 0.0], [-5.409, 9.368, 0.0], [0.0, 0.0, 21.232]], "atoms": "Ni 0.00 0.00 0.00; N -0.08 -1.07 1.66; Ru -1.34 -0.70 -2.09; Ru 1.36 -0.68 -2.11; Ru -0.03 1.62 -2.06; Ru -1.35 -2.25 0.04; Ru 1.32 2.31 -0.04; Ru 1.41 -2.26 -0.01; Ru -2.71 0.11 -0.01; N 0.79 1.86 1.84; Ru 2.76 0.03 -0.08; Ru -1.43 2.39 0.11; Ti -0.46 0.62 2.74; N -2.15 1.10 1.74; N 2.79 -0.31 1.89; Ti 1.54 -1.53 2.80; Ru 0.01 -3.01 -2.07; Ru -2.69 1.66 -2.06; Ru 2.71 1.63 -2.12; N -2.97 -1.75 1.71; Ti -1.33 -2.25 2.84; Ti 2.43 1.38 2.77; N 1.96 -3.23 1.75; Ru 0.01 0.08 -4.20; N 1.16 0.14 4.11; N -0.93 -3.91 1.73; Ti -3.39 -0.10 2.82; N -1.74 -0.56 4.08; N -1.34 4.00 1.56; Ti 0.36 3.56 2.76; Ru -2.68 -3.04 -2.08; Ru -0.03 -4.56 -0.04; Ru 2.72 -3.04 -2.08; Ru -4.00 -2.24 -0.05; Ru -4.05 -0.70 -2.11; Ru 4.08 -0.70 -2.13; Ru -1.34 3.99 -2.05; Ti -2.57 2.77 2.77; Ru 1.35 3.98 -2.08; Ru 4.18 -2.25 -0.05; N -0.92 2.32 4.06; Ru -4.12 2.52 -0.05; N 3.69 2.58 1.90; N 0.33 -2.73 4.09; Ru -1.34 -2.25 -4.22; Ru 1.37 -2.25 -4.21; Ru -2.69 0.09 -4.21; Ru 2.72 0.08 -4.23; Ru -1.34 2.43 -4.22; Ru 1.36 2.42 -4.23; Ru 2.71 -4.50 0.07; Ti 0.72 -4.44 2.80; Ti 4.45 -0.80 2.77; Ru -5.37 0.14 -0.08; Ru -2.72 -4.63 -0.03; Ti -0.11 -1.05 5.29; N -5.07 0.36 1.89; N 1.98 3.04 4.11; N 3.24 -2.02 4.10; Ti 0.73 1.83 5.29; N -4.26 3.24 1.85; N 4.89 -2.46 1.85; Ti -2.16 1.09 5.30; N -3.82 1.60 4.11; Ti 3.62 -3.67 2.77; N 4.07 0.88 4.16; N -2.58 -3.44 4.09; Ru -5.40 1.65 -2.13; Ti 2.83 -0.34 5.34; Ru -4.02 4.01 -2.10; Ru 0.01 -4.59 -4.21; Ru -4.04 -2.26 -4.22; Ru 4.07 -2.25 -4.23; Ru -4.05 2.43 -4.23; Ti -2.98 -1.78 5.31; N -4.65 -1.28 4.12; Ti -5.48 2.04 2.77; Ti 1.98 -3.20 5.30; N -0.50 0.63 6.50; Ru -1.34 -0.69 -6.39; Ru 1.36 -0.69 -6.39; Ru 5.42 -3.07 -2.10; Ru 0.02 1.65 -6.37; Ti -0.91 -3.90 5.30; Ti -1.33 4.00 5.27; N -2.99 4.48 4.07; Ru -2.69 -4.60 -4.21; Ru 2.72 -4.59 -4.22; Ru -5.39 0.09 -4.24; N 1.58 -1.53 6.52; Ti 3.65 2.56 5.34; N -1.33 -2.25 6.53; Ru 0.02 -3.04 -6.38; Ru -2.68 1.64 -6.36; N 2.42 1.35 6.55; Ru 2.72 1.65 -6.36; Ru 5.49 -4.65 0.06; Ru -6.81 2.43 -0.07; N -3.41 -0.09 6.52; Ti -5.07 0.40 5.34; N 0.33 3.52 6.47; N -2.58 2.79 6.47; Ti -4.24 3.29 5.30; Ru 2.71 -3.04 -6.37; Ru -2.69 -3.03 -6.39; Ru 4.07 -0.69 -6.37; Ru -4.04 -0.70 -6.39; Ru -1.34 3.99 -6.37; Ru 1.37 4.00 -6.37; Ti 4.92 -2.49 5.30; Ti 6.57 -2.92 2.80; Ti 1.15 0.11 7.80; N 5.32 -4.17 4.07; N 0.74 -4.41 6.50; N 4.48 -0.79 6.55; Ti -1.73 -0.57 7.79; Ru -6.74 3.99 -2.11; N -5.92 3.76 4.12; Ti -0.95 2.30 7.83; Ti 0.32 -2.74 7.79; Ru 5.42 -4.61 -4.22; N 3.66 -3.68 6.47; Ru -6.76 2.43 -4.23; Ru -5.39 1.64 -6.37; Ru 0.02 0.09 -8.51; Ru -4.04 3.99 -6.37; N 6.99 -4.61 1.75; Ti 1.96 3.00 7.88; Ti 3.29 -2.02 7.88; N -5.50 2.06 6.55; Ti -2.59 -3.44 7.79; Ru 5.42 -3.04 -6.38; Ru 1.36 -2.24 -8.51; Ti -3.85 1.64 7.88; Ru -1.34 -2.25 -8.53; Ru -1.33 2.44 -8.48; Ru -2.70 0.08 -8.51; Ru 1.38 2.44 -8.49; Ru 2.72 0.10 -8.52; Ti 4.07 0.87 7.92; N 0.69 1.80 8.76; N -0.09 -1.06 8.91; N -2.18 1.11 8.76; Ti -7.57 4.27 2.81; Ti -4.62 -1.28 7.80; N 2.78 -0.36 8.92; Ti -3.00 4.50 7.83; N 2.00 -3.20 8.76; N -2.98 -1.76 8.91; N -1.33 4.00 8.70; Ru 4.06 -2.24 -8.49; Ru 0.02 -4.60 -8.52; Ru -4.05 -2.25 -8.52; N 6.57 -2.96 6.50; Ru -4.04 2.41 -8.49; N -0.93 -3.92 8.91; Ti 7.00 -4.64 5.30; N 3.66 2.61 8.92; Ru 2.72 -4.60 -8.48; Ru -2.67 -4.60 -8.51; Ru -5.40 0.08 -8.52; Ru -6.74 3.99 -6.39; N -5.03 0.36 8.92; N -4.26 3.34 8.76; Ti 5.35 -4.19 7.83; N 4.96 -2.51 8.76; Ti -5.94 3.78 7.80; Ru 1.33 -0.67 10.57; Ru -1.29 -0.70 -10.57; Ru 0.09 1.71 -10.54; N -7.58 4.24 6.52; Ru -2.61 1.60 -10.56; Ru -0.01 -3.06 -10.57; Ru 5.42 -4.59 -8.48; Ru 2.75 1.75 -10.60; Ru -6.74 2.43 -8.52; Ru 2.64 -3.07 -10.56; Ru -2.70 -2.99 -10.57; Ru -4.04 -0.73 10.57; Ru 3.98 -0.71 -10.60; Ru -1.33 4.00 -10.54; Ru 1.38 4.09 -10.56; Ru -4.03 3.90 -10.54; Ru -5.32 1.58 -10.60; N 7.00 -4.66 8.76; Ru 5.34 -2.99 -10.54; Ru -6.71 4.01 10.57"}, "run_times": ["relaxations with the learned potential PET-MAD, which propose the guest's sites, 3 runs (96 to 187 atoms): 163 to 277 s each on 16 vCPUs (AMD EPYC).", "r²SCAN relaxation, 3 runs (96 to 97 atoms): 80 to 1,256 s each on 8 vCPUs (AMD EPYC, Intel Xeon).", "r²SCAN single point, with a search for lower electronic states, in the DFT code (96 atoms): 664 s on 8 vCPUs (AMD EPYC).", "r²SCAN single point, with a search for lower electronic states, in the DFT code, 2 runs (96 to 187 atoms): 746 to 1,886 s each on 16 vCPUs (AMD EPYC, Intel Xeon).", "PBEsol stresses of the perfect crystal, for its lattice, in the DFT code (2 atoms): 13 s on 16 vCPUs (AMD EPYC).", "PBEsol single point, with a search for lower electronic states, in the DFT code, 2 runs (96 atoms): 578 to 642 s each on 8 vCPUs (AMD EPYC).", "RPBE stresses of the perfect crystal, for its lattice, in the DFT code (2 atoms): 13 s on 16 vCPUs (AMD EPYC).", "RPBE single point, with a search for lower electronic states, in the DFT code, 2 runs (96 atoms): 513 to 588 s each on 8 vCPUs (AMD EPYC).", "r²SCAN relaxation, 9 runs (187 atoms): 260 to 1,166 s each on 16 vCPUs (AMD EPYC, Intel Xeon).", "r²SCAN relaxation, 5 runs (187 to 188 atoms): 16 to 64 s each on one H100.", "r²SCAN single point, with a search for lower electronic states, in the DFT code, 9 runs (187 to 188 atoms): 42 to 86 s each on one H100.", "PBEsol single point, with a search for lower electronic states, in the DFT code, 3 runs (187 to 188 atoms): 35 to 49 s each on one H100.", "PBEsol single point, with a search for lower electronic states, in the DFT code, 2 runs (187 atoms): 38 to 45 s each on one H200.", "RPBE single point, with a search for lower electronic states, in the DFT code, 3 runs (187 to 188 atoms): 36 to 52 s each on one H100.", "RPBE single point, with a search for lower electronic states, in the DFT code, 2 runs (187 atoms): 40 s each on one H200.", "r²SCAN relaxation (187 atoms): 22 s on one H200.", "r²SCAN single point, with a search for lower electronic states, in the DFT code (187 atoms): 84 s on one H200."]}